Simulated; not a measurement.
{"formula": "Ca2Rh2Sb", "space_group": "C2/c", "property": "optical response and colour of a metal", "method": {"name": "r²SCAN", "program": "dft", "known_error": "In our tests on 21 metals, its reflectance near 633 nm missed the measured one by 4 percentage points in the median, but by 19 to 28 in copper, TiN and AuAl₂, and in an earlier test by 38 in VN."}, "notes": ["The spectrum is that of independent particles, without local fields or spin–orbit coupling. The free electrons' damping isn't calculated, but taken as 0.1 eV. The transitions between bands are smeared by 0.1 eV, and their lifetimes, which would smooth peaks and dips, are left out.", "A reflectance is a flat surface's at normal incidence, and the colour is that of its mirror reflection in daylight. They and ε are means over polarisations. The film is free-standing and has that mean ε, and the sunlight is AM1.5G. The sphere is far smaller than the wavelength, and a value for a range is a mean over photon energy.", "The lowest plasmon is taken as the first energy at which ε₁ rises through zero with an ε₂ under 2, or under 5 if that zero is sharp. The strongest peak of energy loss can lie far higher. Over 8 eV ε₁ often grazes zero, so the plasmon can be many eV wide, and another zero could have counted. Its energy hasn't been tested against measurement."], "structure": {"cell": {"a": 9.945, "b": 5.697, "c": 7.935, "beta": 102.92}, "sites": [["Ca", "8f", 0.1478, 0.1426, 0.148], ["Rh", "8f", 0.1341, 0.3611, 0.5007], ["Sb", "4e", 0, 0.6284, 0.25]], "relaxed_in": "r²SCAN", "starting_structure": "a calculated one from the Open Quantum Materials Database"}, "values": {"unscreened_plasma_energy_of_free_electrons_eV": 2.47, "least_unscreened_plasma_energy_over_polarisations_eV": 1.67, "polarisation_of_plasmon_and_onset": "in the direction in which the crystal conducts best", "lowest_plasmon_eV": 12.06, "interband_onset_eV": null, "reflectance_percent": {"450 nm": 49, "550 nm": 51, "633 nm": 53, "650 nm": 53}, "permittivity_at_633_nm": {"ε1": -0.85, "ε2": 15}, "interband_ε2": {"0.5 eV": 44, "0.75 eV": 33, "1 eV": 29, "1.25 eV": 25, "1.5 eV": 24, "2 eV": 15, "3 eV": 9.5, "5 eV": 5.6}, "plasmonic_quality_−ε1/ε2_at_633_nm": 0.06, "colour_CIELAB": {"L*": 77, "a*": 1, "b*": 2, "C*": 2}, "sunlight_absorbed_by_an_opaque_piece_percent": 47, "daylight_through_a_10_nm_film_percent": 31, "width_of_hyperbolic_range_eV": 0.0, "absorption_of_a_small_sphere_in_water_um2_per_um3": {"400 to 700 nm": 19, "700 to 1350 nm": 4.8}, "mean_interband_ε2_from_800_to_2500_nm": 30}, "ground_state": {"method": "r²SCAN", "program": "dft", "energy_above_hull_meV_per_atom": 48, "magnetic_order": "none"}, "notes_on_the_results": {"notes": ["The free electrons' plasma energy is 2.47 eV (3.4 at 18° from c, 2.0 at 30° from a and 1.7 along b). The plasmon is given for light polarised in the direction in which the crystal conducts best. That polarisation's ε₁ first rises through zero at 0.37 eV, but with an ε₂ of 79 that is too damped to count as a plasmon. The lowest zero that is sharp, or has little loss, is the plasmon at 12.06 eV.", "Up to 8 eV, the mean ε₂ of the transitions between bands has a local peak of 45 at 0.5 eV. For light polarised in the direction in which the crystal conducts best, the ε₂ of the transitions between bands is already over 1 at 0.3 eV, the lowest energy that is looked at, so no onset is given. A clear window, in which it stays under 1 just above the plasmon, is looked for only where the plasmon lies under 5 eV.", "At 633 nm, by axis, ε is −13 + 15i at 5° from c, 3.1 + 17i nearly perpendicular to the bc plane and 7.0 + 13i along b. Depending on the polarisation, the reflectance runs from 41 to 69%, a contrast of 28 points.", "The absorption of a small sphere of it in water has no strong, clear peak between 0.5 and 5 eV, but rises to 69 μm² per μm³ by 5 eV. The sphere's plasmon needs ε₁ near −3.5 and a small ε₂.", "From 0.60 eV to 3.74 eV, ε₁ is negative for one polarisation and positive for another, and that is the widest of several such stretches. But to count as hyperbolic it has to be larger in size than ε₂ in both, and no such range is 0.05 eV wide. Within that stretch it comes nearest at 2.08 eV, where ε is −10 + 13i at 10° from c and 7.4 + 13i along b."]}, "run_times": {"this_property": ["r²SCAN single point with independent-particle optics (10 atoms, 300 k-points, 103 empty bands, k·p interpolation between the k-points): 8.5 min on 16 vCPUs (AMD EPYC)."]}}